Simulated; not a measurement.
{"material": "amorphous Si₀.₈Al₀.₂O₁.₉ on monolayer MoTe₂", "family": "amorphous insulators on monolayer channels", "design": {"channel": "MoTe2", "host": "Si", "guest": "Al", "share": 0.2, "nitrogen": 0}, "what": "one periodic stack of amorphous Si₀.₈Al₀.₂O₁.₉ and monolayer MoTe₂, with two interfaces", "formula": "Al12Mo12H8O118Si48Te24", "method": "A stack is periodic, with one perfect trigonal prismatic sheet of 12 formula units between the two faces of a film of the insulator. The film was melted and quenched alone by the learned potential PET-MAD, with every mass set to 25 u, and four hydrogens on each face, which extra anions balance (two H₂O in an oxide). Restraints kept it within 21 Å, the anions apart, and each hydrogen on an anion near its face. That potential, with D3's dispersion, laid the sheet on the film and set the stack's height. Then r²SCAN+rVV10 relaxed its atoms for up to about eight steps at Γ, and r²SCAN at one other k-point lined up the sheet and the film's middle by the potentials at their atoms. The insulator's edges are medians over 6 cells of the glass alone, which PET-MAD quenched and r²SCAN relaxed. They are from PBE0 with 1/ε∞ of exact exchange, in one snapshot of PET-MAD's zero-point and 300 K vibrations. The sheet is cut from the 2H crystal, as r²SCAN+rVV10 relaxes that. Its edges are the free sheet's in HSE06, each moved as spin–orbit coupling moves r²SCAN's. The code is our DFT code, but for the crystal, the spin–orbit shifts and the glass's ε∞, which are VASP's.", "check_against_measurements": {"summary": "This method failed its check, against 20 barriers for holes by photoemission on MoS₂ and WS₂ of one or more layers. A change of insulator was 1.31 eV off (root mean square), where 0.5 was allowed and predicting no change gives 1.28. The values were 1.0 eV off, and the worst, one each of TiO₂ and ZnO, 2.5 eV. Three changes of channel on silica were 0.95 eV off, against 0.57. Six conduction edges by internal photoemission were from 0.4 eV too low to 1.4 eV too high. These figures are from before hydrogen was tethered to the anions in the melt. The channel's gap, which the barrier for electrons subtracts, is unchecked, as are the density, the permittivity and the bonds.", "properties": {}}, "caveats": ["The barriers rest on the dipoles of the film's faces, which the potential and the assumed amount of hydrogen set, and the standard errors leave that out. The potential feels no long-range field, and nothing keeps a film unpolarised. So a stack's barriers are for the film's middle, between faces whose own can differ by 2 eV. An insulator that is grown on a sheet may meet it quite differently, and its screening of the sheet's gap isn't included.", "A stack has a gap if r²SCAN gives it over 0.3 eV at its one k-point. The others are averaged in, and the mean is unsound if they are the majority.", "By our own rule, a cell is partly crystallised if its cations' strongest Bragg peak is over half a perfect crystal's. Glassy ones have 0.15 to 0.4 of it, and some lie between.", "The hybrid's gaps of these glasses can miss those of real films by about 2 eV either way. Silica's is 9.9 eV against a measured 8.9 (Afanas'ev and Stesmans, 2000).", "The quick quench leaves defects in some films, such as molecules of water, or silicon with under four anions."], "against_photoemission": "This very pair wasn't compared. In the check's SiO₂ on multilayer MoTe₂, the insulator's conduction edge over the channel's valence edge is 0.28 eV below one group's measured value. This design may miss by another amount.", "this_stack": {"electron_barrier_ev": 3.157, "hole_barrier_ev": 4.446, "r2scan_gap_at_one_k_point_ev": 1.535}, "mean_of_all_stacks": {"electron_barrier_ev": 2.164, "hole_barrier_ev": 5.44, "percent_with_a_gap": 100.0}, "partly_crystallised": false, "strongest_bragg_peak_of_the_cations": 0.15, "closest_pair_across_without_hydrogen": {"atoms": "Te–O", "angstrom": 3.17}, "hydrogens_on_no_anion": 0, "oxygens_with_two_or_more_hydrogens": 0, "silicons_with_under_four_anions": 0, "quench_ps": 13.8, "structure_from_learned_potential": {"lattice_angstrom": [[12.271, 0.0, 0.0], [-6.135, 10.627, 0.0], [0.0, 0.0, 29.452]], "sites_fractional": [["Mo", 0.1459, 0.6572, 0.055], ["Te", 0.8145, 0.3249, 0.993], ["Te", 0.8116, 0.3239, 0.1156], ["Mo", 0.3132, 0.9911, 0.054], ["Te", 0.9779, 0.6576, 0.9947], ["Te", 0.9785, 0.6561, 0.1159], ["Mo", 0.1461, 0.1576, 0.0544], ["Te", 0.8135, 0.8247, 0.9937], ["Te", 0.8114, 0.8231, 0.1155], ["Mo", 0.3133, 0.4904, 0.0548], ["Te", 0.9789, 0.1575, 0.9937], ["Te", 0.9798, 0.1573, 0.1157], ["Mo", 0.48, 0.824, 0.0544], ["Te", 0.1459, 0.4891, 0.9945], ["Te", 0.1466, 0.4909, 0.1158], ["Mo", 0.4774, 0.3223, 0.0528], ["Te", 0.1451, 0.9901, 0.9935], ["Te", 0.1479, 0.9917, 0.1156], ["Mo", 0.6453, 0.6577, 0.0537], ["Te", 0.3107, 0.3237, 0.9927], ["Te", 0.3136, 0.3231, 0.1152], ["Mo", 0.8127, 0.9909, 0.0547], ["Te", 0.4783, 0.6567, 0.993], ["Te", 0.4799, 0.6577, 0.1154], ["Mo", 0.6472, 0.158, 0.0536], ["Te", 0.3132, 0.8238, 0.9936], ["Te", 0.3133, 0.8248, 0.1154], ["Mo", 0.8119, 0.4898, 0.0545], ["Te", 0.4796, 0.156, 0.9922], ["Te", 0.481, 0.1581, 0.114], ["Mo", 0.9794, 0.8244, 0.0553], ["Te", 0.6463, 0.4906, 0.9927], ["Te", 0.6419, 0.4884, 0.1133], ["Mo", 0.9791, 0.3239, 0.0551], ["Te", 0.6468, 0.99, 0.9931], ["Te", 0.646, 0.9918, 0.1152], ["O", 0.3321, 0.8118, 0.7777], ["O", 0.4961, 0.2413, 0.7648], ["O", 0.4909, 0.9644, 0.8588], ["O", 0.5906, 0.473, 0.4277], ["O", 0.9554, 0.7491, 0.4069], ["O", 0.5445, 0.9544, 0.4514], ["O", 0.1186, 0.1468, 0.6289], ["Si", 0.8782, 0.2154, 0.7059], ["O", 0.6355, 0.1342, 0.2361], ["O", 0.4472, 0.3171, 0.8428], ["O", 0.6486, 0.5167, 0.7235], ["O", 0.1496, 0.7358, 0.2856], ["O", 0.5816, 0.6772, 0.7459], ["O", 0.7046, 0.871, 0.4327], ["O", 0.2912, 0.5852, 0.3532], ["Si", 0.3721, 0.6424, 0.4002], ["O", 0.1052, 0.96, 0.5802], ["O", 0.0881, 0.415, 0.4353], ["O", 0.1195, 0.6496, 0.8213], ["O", 0.9155, 0.9017, 0.881], ["Al", 0.334, 0.3672, 0.7163], ["Si", 0.6046, 0.9082, 0.4128], ["O", 0.9714, 0.7587, 0.6295], ["O", 0.554, 0.2554, 0.6776], ["O", 0.3702, 0.1532, 0.3863], ["O", 0.1595, 0.581, 0.7433], ["O", 0.9007, 0.5218, 0.275], ["O", 0.4404, 0.3872, 0.3581], ["O", 0.3952, 0.6711, 0.5492], ["O", 0.8591, 0.7936, 0.5615], ["O", 0.5651, 0.1663, 0.5991], ["Al", 0.4811, 0.232, 0.6177], ["Si", 0.9649, 0.2781, 0.43], ["O", 0.3861, 0.17, 0.2156], ["O", 0.8675, 0.6119, 0.771], ["O", 0.7319, 0.7141, 0.4861], ["Si", 0.3031, 0.5178, 0.5549], ["Si", 0.0261, 0.051, 0.4381], ["O", 0.3659, 0.3929, 0.7724], ["O", 0.1358, 0.9662, 0.669], ["O", 0.2529, 0.4055, 0.2914], ["Si", 0.1949, 0.8752, 0.304], ["Al", 0.4431, 0.9464, 0.7369], ["Si", 0.1226, 0.4379, 0.7328], ["Si", 0.467, 0.9918, 0.4861], ["O", 0.7508, 0.2072, 0.6858], ["O", 0.9955, 0.1674, 0.4387], ["Si", 0.9124, 0.6026, 0.3943], ["O", 0.9283, 0.1512, 0.6711], ["O", 0.7818, 0.5389, 0.5626], ["Si", 0.651, 0.1654, 0.5591], ["O", 0.224, 0.4219, 0.7007], ["O", 0.9866, 0.2072, 0.8372], ["O", 0.9047, 0.0681, 0.5852], ["O", 0.4933, 0.8859, 0.6944], ["O", 0.6729, 0.02, 0.3759], ["O", 0.478, 0.5469, 0.8379], ["O", 0.5891, 0.2052, 0.8391], ["Si", 0.595, 0.0781, 0.8278], ["O", 0.3764, 0.181, 0.3056], ["O", 0.705, 0.2799, 0.3963], ["Al", 0.4159, 0.82, 0.8318], ["O", 0.3258, 0.127, 0.6162], ["Si", 0.237, 0.5247, 0.3046], ["Si", 0.8576, 0.1153, 0.8091], ["O", 0.6712, 0.3476, 0.476], ["O", 0.1108, 0.4509, 0.8623], ["O", 0.7659, 0.5228, 0.2047], ["Si", 0.7758, 0.3527, 0.442], ["O", 0.5128, 0.3787, 0.6001], ["O", 0.2916, 0.6244, 0.2636], ["O", 0.9744, 0.5117, 0.5754], ["O", 0.2574, 0.4804, 0.6063], ["Al", 0.426, 0.0859, 0.3431], ["O", 0.2027, 0.215, 0.3442], ["Si", 0.7608, 0.9824, 0.5681], ["O", 0.6076, 0.6228, 0.5776], ["Si", 0.6696, 0.2206, 0.2811], ["O", 0.985, 0.3635, 0.7108], ["O", 0.776, 0.4038, 0.6352], ["O", 0.2163, 0.9723, 0.261], ["Si", 0.7135, 0.3156, 0.6786], ["Si", 0.9717, 0.7554, 0.7596], ["Si", 0.3827, 0.4, 0.8259], ["O", 0.2824, 0.6343, 0.4418], ["O", 0.8505, 0.7856, 0.3347], ["O", 0.7882, 0.5552, 0.3618], ["O", 0.3913, 0.876, 0.5209], ["O", 0.2059, 0.6951, 0.5698], ["O", 0.8003, 0.2458, 0.3059], ["Si", 0.289, 0.1226, 0.2576], ["O", 0.298, 0.6666, 0.6722], ["O", 0.5907, 0.4804, 0.516], ["O", 0.4464, 0.5021, 0.6843], ["O", 0.7158, 0.5814, 0.2828], ["Si", 0.1804, 0.701, 0.7717], ["O", 0.699, 0.0694, 0.5726], ["Si", 0.4327, 0.1842, 0.7164], ["O", 0.9139, 0.937, 0.6543], ["O", 0.0948, 0.8844, 0.3368], ["O", 0.6658, 0.3446, 0.2665], ["O", 0.563, 0.026, 0.7763], ["O", 0.6783, 0.6854, 0.6626], ["O", 0.4264, 0.5498, 0.4134], ["Si", 0.1797, 0.0547, 0.6228], ["O", 0.3196, 0.687, 0.8628], ["Al", 0.3234, 0.1272, 0.4498], ["O", 0.762, 0.3928, 0.7264], ["Si", 0.9669, 0.0784, 0.6343], ["Al", 0.9618, 0.3059, 0.3197], ["O", 0.1997, 0.4713, 0.5147], ["O", 0.1085, 0.7704, 0.752], ["Si", 0.5204, 0.5107, 0.3908], ["O", 0.3682, 0.0179, 0.4596], ["O", 0.3824, 0.0373, 0.717], ["O", 0.1709, 0.0978, 0.4482], ["O", 0.7676, 0.3091, 0.5545], ["O", 0.3392, 0.2338, 0.702], ["Si", 0.7763, 0.8592, 0.4779], ["Al", 0.7312, 0.1768, 0.3653], ["O", 0.7326, 0.7308, 0.8267], ["O", 0.6908, 0.8652, 0.6036], ["Al", 0.75, 0.6494, 0.5366], ["Si", 0.1685, 0.6021, 0.8641], ["Si", 0.5905, 0.5995, 0.7039], ["Si", 0.9737, 0.8528, 0.3682], ["Si", 0.8219, 0.4421, 0.5813], ["O", 0.5807, 0.147, 0.325], ["O", 0.1271, 0.3746, 0.78], ["Si", 0.6244, 0.7231, 0.6187], ["O", 0.3824, 0.4479, 0.5445], ["O", 0.6722, 0.4352, 0.8049], ["O", 0.0864, 0.5917, 0.4929], ["Al", 0.3264, 0.5442, 0.6574], ["Si", 0.9922, 0.8136, 0.5769], ["O", 0.4192, 0.8516, 0.6076], ["O", 0.5466, 0.8025, 0.8128], ["Si", 0.5644, 0.3866, 0.4725], ["O", 0.0789, 0.4672, 0.307], ["O", 0.0314, 0.7375, 0.5417], ["Si", 0.0713, 0.631, 0.5448], ["O", 0.1101, 0.6281, 0.9096], ["Al", 0.0344, 0.5912, 0.3073], ["Si", 0.5135, 0.4697, 0.5624], ["O", 0.9128, 0.2604, 0.3764], ["Si", 0.1626, 0.2534, 0.296], ["O", 0.0198, 0.2181, 0.2954], ["O", 0.9285, 0.9452, 0.4723], ["O", 0.7395, 0.9264, 0.518], ["O", 0.0205, 0.6019, 0.3644], ["Si", 0.7381, 0.4891, 0.7555], ["Al", 0.5693, 0.6722, 0.8036], ["O", 0.8739, 0.5028, 0.4349], ["O", 0.5699, 0.1157, 0.5128], ["O", 0.4876, 0.6964, 0.6386], ["O", 0.9707, 0.8431, 0.8016], ["Si", 0.355, 0.7766, 0.5607], ["Si", 0.4243, 0.7875, 0.6547], ["O", 0.7399, 0.1086, 0.8366], ["Si", 0.1639, 0.5291, 0.4714], ["O", 0.2427, 0.3398, 0.8493], ["O", 0.8406, 0.9726, 0.8087], ["O", 0.3289, 0.9335, 0.3295], ["Si", 0.117, 0.3419, 0.8331], ["O", 0.9286, 0.7962, 0.7152], ["O", 0.9913, 0.9822, 0.3879], ["O", 0.1983, 0.183, 0.2566], ["Si", 0.3435, 0.243, 0.3521], ["Si", 0.987, 0.8616, 0.6671], ["O", 0.4851, 0.7826, 0.3902], ["Si", 0.8738, 0.8714, 0.8284], ["O", 0.8587, 0.1541, 0.7568], ["Si", 0.7666, 0.4958, 0.259], ["O", 0.8533, 0.2817, 0.459], ["O", 0.4245, 0.272, 0.4733], ["Si", 0.7427, 0.6388, 0.3341], ["Si", 0.5486, 0.2967, 0.8142], ["O", 0.6149, 0.6204, 0.3566], ["H", 0.6262, 0.052, 0.2391], ["H", 0.4665, 0.2451, 0.2198], ["H", 0.2718, 0.6917, 0.2657], ["H", 0.7573, 0.5952, 0.1991], ["H", 0.7429, 0.6591, 0.8337], ["H", 0.9817, 0.8876, 0.8914], ["H", 0.1669, 0.7074, 0.9238], ["H", 0.5944, 0.8694, 0.7911]]}, "structure_after_r2scan": {"lattice_angstrom": [[12.271, 0.0, 0.0], [-6.135, 10.627, 0.0], [0.0, 0.0, 29.452]], "sites_fractional": [["Mo", 0.0973, 0.6199, 0.0497], ["Te", 0.7638, 0.2867, 0.988], ["Te", 0.7619, 0.2858, 0.1111], ["Mo", 0.2644, 0.9533, 0.0496], ["Te", 0.9283, 0.6196, 0.9896], ["Te", 0.9298, 0.6198, 0.11], ["Mo", 0.0963, 0.1208, 0.0496], ["Te", 0.7618, 0.7853, 0.9884], ["Te", 0.7619, 0.7853, 0.1109], ["Mo", 0.2639, 0.4523, 0.05], ["Te", 0.9291, 0.1197, 0.9884], ["Te", 0.9294, 0.1192, 0.1109], ["Mo", 0.4304, 0.7858, 0.0497], ["Te", 0.0963, 0.4514, 0.9895], ["Te", 0.0963, 0.4523, 0.1109], ["Mo", 0.4273, 0.2837, 0.0488], ["Te", 0.0966, 0.9532, 0.9891], ["Te", 0.0971, 0.9538, 0.1105], ["Mo", 0.5953, 0.6196, 0.0494], ["Te", 0.262, 0.2864, 0.988], ["Te", 0.2632, 0.2853, 0.1109], ["Mo", 0.7634, 0.9523, 0.0496], ["Te", 0.429, 0.6189, 0.9882], ["Te", 0.4299, 0.6195, 0.1111], ["Mo", 0.5973, 0.1201, 0.049], ["Te", 0.2649, 0.7872, 0.9893], ["Te", 0.264, 0.7866, 0.1109], ["Mo", 0.7618, 0.4513, 0.0497], ["Te", 0.43, 0.1187, 0.9877], ["Te", 0.4311, 0.1192, 0.11], ["Mo", 0.9284, 0.7868, 0.0498], ["Te", 0.5954, 0.4521, 0.9883], ["Te", 0.5928, 0.4505, 0.1096], ["Mo", 0.9283, 0.2852, 0.05], ["Te", 0.5971, 0.9523, 0.9883], ["Te", 0.597, 0.9536, 0.1104], ["O", 0.34, 0.82, 0.7787], ["O", 0.5059, 0.2462, 0.7658], ["O", 0.5012, 0.9698, 0.859], ["O", 0.6027, 0.4871, 0.4296], ["O", 0.9637, 0.7532, 0.4068], ["O", 0.5525, 0.9677, 0.4482], ["O", 0.131, 0.1539, 0.6302], ["Si", 0.8906, 0.2238, 0.7066], ["O", 0.643, 0.1479, 0.2365], ["O", 0.4565, 0.321, 0.8437], ["O", 0.6619, 0.5194, 0.7219], ["O", 0.1593, 0.743, 0.2856], ["O", 0.6071, 0.6849, 0.75], ["O", 0.7106, 0.8765, 0.4349], ["O", 0.296, 0.5937, 0.3542], ["Si", 0.3795, 0.6487, 0.4004], ["O", 0.1173, 0.9664, 0.5821], ["O", 0.0977, 0.4205, 0.4372], ["O", 0.1252, 0.6563, 0.8211], ["O", 0.9237, 0.9078, 0.8835], ["Al", 0.3489, 0.3788, 0.7179], ["Si", 0.6141, 0.9149, 0.4125], ["O", 0.9826, 0.7655, 0.631], ["O", 0.5657, 0.2609, 0.6783], ["O", 0.3798, 0.1582, 0.3886], ["O", 0.1716, 0.59, 0.7438], ["O", 0.9084, 0.5347, 0.2723], ["O", 0.4544, 0.3926, 0.3596], ["O", 0.4107, 0.6804, 0.5504], ["O", 0.8706, 0.8015, 0.5633], ["O", 0.5752, 0.1781, 0.5975], ["Al", 0.4922, 0.2407, 0.6191], ["Si", 0.9734, 0.2847, 0.4307], ["O", 0.3965, 0.1763, 0.2172], ["O", 0.8785, 0.6167, 0.7709], ["O", 0.7401, 0.7226, 0.489], ["Si", 0.3167, 0.5274, 0.5558], ["Si", 0.0348, 0.0573, 0.4388], ["O", 0.3832, 0.4061, 0.7737], ["O", 0.1462, 0.9728, 0.6708], ["O", 0.2626, 0.4131, 0.2943], ["Si", 0.2045, 0.8815, 0.3048], ["Al", 0.4514, 0.9538, 0.7382], ["Si", 0.1349, 0.4468, 0.7334], ["Si", 0.4815, 0.0025, 0.4865], ["O", 0.7633, 0.2139, 0.6856], ["O", 0.0031, 0.173, 0.439], ["Si", 0.919, 0.6067, 0.3933], ["O", 0.9413, 0.1585, 0.6723], ["O", 0.7947, 0.5477, 0.5644], ["Si", 0.6657, 0.1759, 0.5597], ["O", 0.2384, 0.4327, 0.7017], ["O", 0.9981, 0.2128, 0.8372], ["O", 0.9173, 0.0763, 0.5863], ["O", 0.5024, 0.8931, 0.6958], ["O", 0.6878, 0.0249, 0.3756], ["O", 0.4899, 0.5528, 0.8413], ["O", 0.6007, 0.2114, 0.8397], ["Si", 0.6054, 0.0836, 0.8283], ["O", 0.3864, 0.1855, 0.3079], ["O", 0.7096, 0.2803, 0.3975], ["Al", 0.4212, 0.8241, 0.8337], ["O", 0.3375, 0.1327, 0.6183], ["Si", 0.2443, 0.532, 0.3053], ["Si", 0.8685, 0.1216, 0.8094], ["O", 0.6811, 0.3564, 0.4766], ["O", 0.1195, 0.4559, 0.8618], ["O", 0.7453, 0.4948, 0.2047], ["Si", 0.7831, 0.357, 0.4422], ["O", 0.5206, 0.3873, 0.6024], ["O", 0.3028, 0.6301, 0.264], ["O", 0.9886, 0.5225, 0.5776], ["O", 0.273, 0.49, 0.6073], ["Al", 0.4347, 0.0893, 0.3453], ["O", 0.2149, 0.2231, 0.347], ["Si", 0.7727, 0.9923, 0.5697], ["O", 0.6186, 0.6303, 0.5798], ["Si", 0.6763, 0.2267, 0.283], ["O", 0.9979, 0.372, 0.7107], ["O", 0.7881, 0.4121, 0.6368], ["O", 0.2305, 0.9807, 0.2623], ["Si", 0.7253, 0.3223, 0.68], ["Si", 0.9794, 0.7614, 0.7609], ["Si", 0.3949, 0.407, 0.8276], ["O", 0.2916, 0.6415, 0.4428], ["O", 0.8582, 0.7923, 0.3355], ["O", 0.7939, 0.5606, 0.3615], ["O", 0.4117, 0.8846, 0.5209], ["O", 0.2204, 0.7049, 0.5691], ["O", 0.8087, 0.2519, 0.3069], ["Si", 0.3008, 0.1308, 0.2591], ["O", 0.3081, 0.6748, 0.6721], ["O", 0.6035, 0.4879, 0.5182], ["O", 0.4616, 0.5159, 0.6868], ["O", 0.7244, 0.591, 0.282], ["Si", 0.189, 0.7092, 0.7722], ["O", 0.7122, 0.0802, 0.5757], ["Si", 0.4437, 0.1916, 0.7173], ["O", 0.9256, 0.9443, 0.6549], ["O", 0.1021, 0.8902, 0.3367], ["O", 0.6711, 0.3522, 0.2742], ["O", 0.5726, 0.0347, 0.7764], ["O", 0.692, 0.6968, 0.6644], ["O", 0.4324, 0.5544, 0.4129], ["Si", 0.1914, 0.0611, 0.6247], ["O", 0.3212, 0.6922, 0.8642], ["Al", 0.3332, 0.1366, 0.4513], ["O", 0.7727, 0.3953, 0.7284], ["Si", 0.9793, 0.0862, 0.6354], ["Al", 0.9704, 0.313, 0.3201], ["O", 0.2122, 0.4821, 0.5161], ["O", 0.1173, 0.7787, 0.7523], ["Si", 0.5303, 0.5185, 0.3913], ["O", 0.378, 0.0291, 0.4643], ["O", 0.3907, 0.0441, 0.7175], ["O", 0.1798, 0.1057, 0.4497], ["O", 0.7834, 0.3194, 0.5557], ["O", 0.3533, 0.2453, 0.7028], ["Si", 0.7848, 0.8674, 0.4796], ["Al", 0.74, 0.1809, 0.3656], ["O", 0.7402, 0.7462, 0.835], ["O", 0.7023, 0.8737, 0.6046], ["Al", 0.7606, 0.6571, 0.5387], ["Si", 0.1702, 0.6055, 0.8644], ["Si", 0.6074, 0.6085, 0.7061], ["Si", 0.9821, 0.8581, 0.3684], ["Si", 0.8356, 0.4516, 0.583], ["O", 0.5884, 0.1469, 0.3266], ["O", 0.1386, 0.3813, 0.78], ["Si", 0.6365, 0.7323, 0.6205], ["O", 0.3951, 0.4571, 0.5445], ["O", 0.681, 0.4403, 0.8052], ["O", 0.0943, 0.5971, 0.4939], ["Al", 0.3403, 0.5543, 0.6588], ["Si", 0.0035, 0.8205, 0.5784], ["O", 0.4311, 0.8608, 0.6083], ["O", 0.5466, 0.8019, 0.812], ["Si", 0.5755, 0.3972, 0.4734], ["O", 0.0863, 0.474, 0.3061], ["O", 0.0435, 0.7458, 0.5429], ["Si", 0.0836, 0.6395, 0.5457], ["O", 0.0967, 0.6204, 0.9074], ["Al", 0.0407, 0.5978, 0.3054], ["Si", 0.5244, 0.4779, 0.564], ["O", 0.9228, 0.2704, 0.3773], ["Si", 0.1735, 0.2608, 0.2987], ["O", 0.0303, 0.2244, 0.2983], ["O", 0.9368, 0.9518, 0.4732], ["O", 0.7506, 0.9382, 0.5193], ["O", 0.0252, 0.605, 0.3627], ["Si", 0.7488, 0.4939, 0.7565], ["Al", 0.5817, 0.6785, 0.8072], ["O", 0.8817, 0.5065, 0.4338], ["O", 0.5906, 0.1245, 0.5124], ["O", 0.4997, 0.7063, 0.64], ["O", 0.9761, 0.8465, 0.8031], ["Si", 0.37, 0.786, 0.5612], ["Si", 0.4347, 0.7964, 0.6555], ["O", 0.7502, 0.1129, 0.8367], ["Si", 0.1737, 0.5362, 0.4725], ["O", 0.2528, 0.3451, 0.8492], ["O", 0.855, 0.9808, 0.8076], ["O", 0.3354, 0.9372, 0.3324], ["Si", 0.1276, 0.348, 0.8332], ["O", 0.9371, 0.804, 0.7165], ["O", 0.001, 0.9876, 0.389], ["O", 0.2105, 0.1916, 0.2596], ["Si", 0.3552, 0.2489, 0.3539], ["Si", 0.9973, 0.8682, 0.6686], ["O", 0.4943, 0.7883, 0.3908], ["Si", 0.8847, 0.8809, 0.831], ["O", 0.8703, 0.1636, 0.7573], ["Si", 0.7683, 0.4982, 0.2591], ["O", 0.8615, 0.2874, 0.4599], ["O", 0.4349, 0.2835, 0.4737], ["Si", 0.7501, 0.6456, 0.3334], ["Si", 0.5589, 0.3021, 0.8152], ["O", 0.6226, 0.6275, 0.3566], ["H", 0.6289, 0.0637, 0.2361], ["H", 0.4573, 0.2638, 0.2124], ["H", 0.2849, 0.6986, 0.2648], ["H", 0.79, 0.574, 0.1889], ["H", 0.7382, 0.6897, 0.8585], ["H", 0.0084, 0.9539, 0.8947], ["H", 0.1002, 0.7005, 0.9092], ["H", 0.5927, 0.8667, 0.7894]]}, "definitions": "The barrier for holes is the channel's valence edge less the insulator's, and that for electrons is the insulator's conduction edge less the channel's. By our own rule, the glass's valence edge passes over one filled level for every 20 anions, which in oxides usually puts it 0.2 to 0.7 eV under the highest, and with nitrogen can put it further. Its conduction edge passes over up to as many empty levels that are spread over fewer than ten atoms.", "run_times": ["r²SCAN and HSE06 on the channel in our DFT code, 2 runs (3 to 12 atoms): 17 to 235 s each on 16 vCPUs (AMD EPYC, Intel Xeon).", "melt, quench and vibrations of the glass with PET-MAD, 6 runs (116 atoms): 2,184 to 2,346 s each on 4 vCPUs (AMD EPYC).", "r²SCAN relaxation of the glass in our DFT code, 6 runs (116 atoms): 107 to 225 s each on 16 vCPUs (AMD EPYC, Intel Xeon).", "levels of the glass in our DFT code, once with HSE06 and twice with dielectric-dependent PBE0, 6 runs (116 atoms): 189 to 423 s each on 16 vCPUs (AMD EPYC).", "melt and quench of the film with PET-MAD, 16 runs (186 atoms): 1,170 to 4,324 s each on 4 vCPUs (AMD EPYC, Intel Xeon).", "relaxation of the sheet on the film with PET-MAD and D3, 16 runs (222 atoms): 430 to 1,488 s each on 4 vCPUs (AMD EPYC, Intel Xeon).", "r²SCAN+rVV10 relaxation of the stack in our DFT code, 16 runs (222 atoms): 100 to 202 s each on 16 vCPUs (AMD EPYC, Intel Xeon)."]}